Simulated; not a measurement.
{"formula": "YNiRh", "space_group": "Imma", "property": "plasma frequency and Fermi velocity", "method": {"name": "r²SCAN", "program": "The DFT code and BoltzTraP2 26.3.1", "known_error": "In our tests on 28 metals, its plasma frequencies missed the measured ones by 13% in the median and were mostly too high, most of all in the magnets Fe and FeSn, at 1.7 and 2.6 times the measured."}, "notes": ["BoltzTraP2 interpolated the bands from 320 irreducible k-points. The sums over the Fermi surface are at 300 K, without spin–orbit coupling. The plasma frequency is Drude's, unscreened. All electrons are taken to have one mean free path λ, which isn't calculated. Correlations that make electrons heavier are left out."], "values": {"plasma_frequency_eV": 3.8, "rms_fermi_velocity_1e5_m_per_s": 3.05, "resistivity_times_mean_free_path_1e-16_ohm_m2": 11.5, "lowest_plasma_frequency_eV": 3.54, "highest_plasma_frequency_eV": 3.96, "resistivity_times_mean_free_path_along_best_axis_1e-16_ohm_m2": 10.1, "resistivity_times_mean_free_path_along_worst_axis_1e-16_ohm_m2": 13.5}, "structure": {"cell": {"a": 5.001, "b": 5.376, "c": 7.277}, "sites": [["Y", "4e", 0, 0.25, 0.6199], ["Ni", "4c", 0.25, 0.25, 0.25], ["Rh", "4a", 0, 0, 0]], "relaxed_in": "r²SCAN", "starting_structure": "a calculated one, made by putting other elements into a structure from the Materials Project or the Crystallography Open Database and relaxing it with the learned potential PET-OMat"}, "ground_state": {"method": "r²SCAN", "program": "dft", "energy_above_hull_meV_per_atom": 22, "magnetic_order": "none"}, "notes_on_the_results": {"notes": ["The plasma frequency is 3.96 eV along a, 3.89 along b and 3.54 along c, with a root mean square of 3.80. On their own k-mesh, these sums have 0.97 states per eV and atom at the Fermi level.", "The resistivity times λ is 10.1 × 10⁻¹⁶ Ω m² along a, 11.4 along b and 13.5 along c, with a harmonic mean of 11.5."]}, "run_times": {"this_property": ["r²SCAN single point with band energies (6 atoms, 8×8×8 k-mesh, bands at 125 k-points): 15 s on 4 vCPUs (AMD EPYC).", "r²SCAN single point with band energies, 2 runs (6 atoms, 8×8×8 k-mesh, bands at 320 k-points): 9 to 10 s each on 16 vCPUs (AMD EPYC).", "BoltzTraP2, band interpolation and Boltzmann transport, 2 runs (6 atoms, 7 bands): 4 s (125 irreducible k-points) and 4 s (320 irreducible k-points) on 4 vCPUs (AMD EPYC).", "Together these used 6.6 vCPU-minutes."]}}